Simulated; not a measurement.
{"series": "A film of polar (Pca2₁) Hf₀.₅Zr₀.₅O₂ (001), 8 cation planes thick, at the polar bulk's lattice, between two like electrodes, with 1/6 O added for each outermost cation at the top face", "what_changes": "both electrodes", "about": "These values are gathered from the members' own records, and the series may have further members that aren't given here. A pair of members is compared in the methods that have both. The methods disagree on it if two put it in opposite orders, each by more than any stated margin, and it's otherwise too close to tell if one is within that margin. Signs are counted likewise. A percentage is null where the mean size is within the margin. Agreement between methods doesn't show that they're right.", "quantities": [{"quantity": "the electron barrier at the top electrode, with the polarisation pointing towards it, with HSE06's band edges, in eV", "methods_and_checks": ["Each is a shorted, periodic stack at 0 K, relaxed in r²SCAN+rVV10 in VASP from one domain, with interfaces that the learned potential PET-MAD proposed. The other methods are single points on that structure. The electrodes are strained onto the film, by amounts and in cells that can differ between members. An alloy is one ordered arrangement. A stack with an electrode of pure Fe, Co or Ni has collinear spin, and any other has no spin, even if it's magnetic. A barrier is the distance from the Fermi level to the film's band edge, extrapolated to its outermost cations along the straight line of the electrostatic potential at its middle's atoms, whose slope is the field. In a polar (001) fluorite that line is fitted with a tail from each face, which falls to 31% a plane, so its field is the one that the middle would have without the faces' distortions. The values with HSE06's edges are r²SCAN+rVV10's, moved by HSE06's shift of the edge in the film's bulk, so for one bulk their changes are r²SCAN+rVV10's own. These ideal interfaces miss our marks against measured ones, which are rough, oxidised and full of defects. Our 52 barriers with HSE06's edges are a mean of 0.6 eV (28%) off, counting three that we couldn't calculate as wholly wrong, and their changes between electrodes 0.47 eV (94%), with 71% of signs right. In GaN the Fermi level always came out too near the valence band, by up to 1.2 eV. In our own tests, HSE06 in the whole stack differed from its edges alone by a mean of 0.15 eV, and by up to 0.7 (25%). An electrode twice as thick moved two stacks' barriers by up to 0.07 eV (3%), and Quantum ESPRESSO matched VASP's PBEsol barriers to a mean of 0.01 eV (under 1%). Faces of nearly the same energy can have very different barriers, and the search can miss a lower one. Between HfO₂, Hf₀.₅Zr₀.₅O₂ and ZrO₂ on one electrode, beyond the usual shift between those films, 30% of the barriers differed by over 0.25 eV (14% of their mean), and the worst by 2.5 eV, which can reverse the change on switching. So such a difference may come from the face that was found, and not from the film or electrode."], "members": [{"member": "Mo(110)", "note": "Its cell has 79 Å², with an electrode strained by up to 3%. It has doubts on the k-mesh.", "HSE06's edges on r²SCAN+rVV10's line-up": 2.05}, {"member": "Ti-ended TiN(111)", "note": "Its cell has 79 Å², with an electrode strained by up to 1%. The film is reconstructed at the face that the polarisation points towards, which can move a barrier by several tenths of an eV. It has doubts on spin.", "HSE06's edges on r²SCAN+rVV10's line-up": 1.15}, {"member": "W(110)", "note": "Its cell has 79 Å², with an electrode strained by up to 2%.", "HSE06's edges on r²SCAN+rVV10's line-up": 2.42}]}, {"quantity": "the electron barrier at the top electrode, with the polarisation pointing towards it, in eV", "methods_and_checks": ["Each is a shorted, periodic stack at 0 K, relaxed in r²SCAN+rVV10 in VASP from one domain, with interfaces that the learned potential PET-MAD proposed. The other methods are single points on that structure. The electrodes are strained onto the film, by amounts and in cells that can differ between members. An alloy is one ordered arrangement. A stack with an electrode of pure Fe, Co or Ni has collinear spin, and any other has no spin, even if it's magnetic. A barrier is the distance from the Fermi level to the film's band edge, extrapolated to its outermost cations along the straight line of the electrostatic potential at its middle's atoms, whose slope is the field. In a polar (001) fluorite that line is fitted with a tail from each face, which falls to 31% a plane, so its field is the one that the middle would have without the faces' distortions. These ideal interfaces miss our marks against measured ones, which are rough, oxidised and full of defects. Our 52 barriers with HSE06's edges are a mean of 0.6 eV (28%) off, counting three that we couldn't calculate as wholly wrong, and their changes between electrodes 0.47 eV (94%), with 71% of signs right. In GaN the Fermi level always came out too near the valence band, by up to 1.2 eV. In our own tests, HSE06 in the whole stack differed from its edges alone by a mean of 0.15 eV, and by up to 0.7 (25%). An electrode twice as thick moved two stacks' barriers by up to 0.07 eV (3%), and Quantum ESPRESSO matched VASP's PBEsol barriers to a mean of 0.01 eV (under 1%). Faces of nearly the same energy can have very different barriers, and the search can miss a lower one. Between HfO₂, Hf₀.₅Zr₀.₅O₂ and ZrO₂ on one electrode, beyond the usual shift between those films, 30% of the barriers differed by over 0.25 eV (14% of their mean), and the worst by 2.5 eV, which can reverse the change on switching. So such a difference may come from the face that was found, and not from the film or electrode."], "members": [{"member": "Mo(110)", "note": "Its cell has 79 Å², with an electrode strained by up to 3%. It has doubts on the k-mesh.", "r²SCAN+rVV10": 1.63, "PBEsol": 1.39, "LDA": 1.35, "RPBE": 1.46, "TASK": 1.94}, {"member": "Ti-ended TiN(111)", "note": "Its cell has 79 Å², with an electrode strained by up to 1%. The film is reconstructed at the face that the polarisation points towards, which can move a barrier by several tenths of an eV. It has doubts on spin.", "r²SCAN+rVV10": 0.73, "PBEsol": 0.62, "LDA": 0.6, "RPBE": 0.65, "TASK": 0.9}, {"member": "W(110)", "note": "Its cell has 79 Å², with an electrode strained by up to 2%.", "r²SCAN+rVV10": 1.99, "PBEsol": 1.72, "LDA": 1.66, "RPBE": 1.79, "TASK": 2.35}], "agreement": {"margin": 0.05, "all methods": {"on_each_member's_sign": {"agree": 3, "disagree": 0}, "on_each_pair's_order": {"agree": 3, "disagree": 0}}, "PBEsol against r²SCAN+rVV10": {"on_each_member's_sign": {"agree": 3, "disagree": 0}, "on_each_pair's_order": {"agree": 3, "disagree": 0}, "mean_difference": -0.207, "mean_absolute_difference_as_percent_of_the_mean_size": 14.3, "mean_absolute_difference_in_changes_between_members_as_percent_of_their_mean_size": 12.7}, "LDA against r²SCAN+rVV10": {"on_each_member's_sign": {"agree": 3, "disagree": 0}, "on_each_pair's_order": {"agree": 3, "disagree": 0}, "mean_difference": -0.247, "mean_absolute_difference_as_percent_of_the_mean_size": 17.0, "mean_absolute_difference_in_changes_between_members_as_percent_of_their_mean_size": 15.9}, "RPBE against r²SCAN+rVV10": {"on_each_member's_sign": {"agree": 3, "disagree": 0}, "on_each_pair's_order": {"agree": 3, "disagree": 0}, "mean_difference": -0.15, "mean_absolute_difference_as_percent_of_the_mean_size": 10.3, "mean_absolute_difference_in_changes_between_members_as_percent_of_their_mean_size": 9.5}, "TASK against r²SCAN+rVV10": {"on_each_member's_sign": {"agree": 3, "disagree": 0}, "on_each_pair's_order": {"agree": 3, "disagree": 0}, "mean_difference": 0.28, "mean_absolute_difference_as_percent_of_the_mean_size": 19.3, "mean_absolute_difference_in_changes_between_members_as_percent_of_their_mean_size": 15.1}}}, {"quantity": "the electron barrier at the top electrode, with the polarisation pointing away from it, with HSE06's band edges, in eV", "methods_and_checks": ["Each is a shorted, periodic stack at 0 K, relaxed in r²SCAN+rVV10 in VASP from one domain, with interfaces that the learned potential PET-MAD proposed. The other methods are single points on that structure. The electrodes are strained onto the film, by amounts and in cells that can differ between members. An alloy is one ordered arrangement. A stack with an electrode of pure Fe, Co or Ni has collinear spin, and any other has no spin, even if it's magnetic. A barrier is the distance from the Fermi level to the film's band edge, extrapolated to its outermost cations along the straight line of the electrostatic potential at its middle's atoms, whose slope is the field. In a polar (001) fluorite that line is fitted with a tail from each face, which falls to 31% a plane, so its field is the one that the middle would have without the faces' distortions. The values with HSE06's edges are r²SCAN+rVV10's, moved by HSE06's shift of the edge in the film's bulk, so for one bulk their changes are r²SCAN+rVV10's own. These ideal interfaces miss our marks against measured ones, which are rough, oxidised and full of defects. Our 52 barriers with HSE06's edges are a mean of 0.6 eV (28%) off, counting three that we couldn't calculate as wholly wrong, and their changes between electrodes 0.47 eV (94%), with 71% of signs right. In GaN the Fermi level always came out too near the valence band, by up to 1.2 eV. In our own tests, HSE06 in the whole stack differed from its edges alone by a mean of 0.15 eV, and by up to 0.7 (25%). An electrode twice as thick moved two stacks' barriers by up to 0.07 eV (3%), and Quantum ESPRESSO matched VASP's PBEsol barriers to a mean of 0.01 eV (under 1%). Faces of nearly the same energy can have very different barriers, and the search can miss a lower one. Between HfO₂, Hf₀.₅Zr₀.₅O₂ and ZrO₂ on one electrode, beyond the usual shift between those films, 30% of the barriers differed by over 0.25 eV (14% of their mean), and the worst by 2.5 eV, which can reverse the change on switching. So such a difference may come from the face that was found, and not from the film or electrode."], "members": [{"member": "Mo(110)", "note": "Its cell has 79 Å², with an electrode strained by up to 3%. It has doubts on the k-mesh.", "HSE06's edges on r²SCAN+rVV10's line-up": 1.83}, {"member": "Ti-ended TiN(111)", "note": "Its cell has 79 Å², with an electrode strained by up to 1%. The film is reconstructed at the face that the polarisation points towards, which can move a barrier by several tenths of an eV. It has doubts on spin.", "HSE06's edges on r²SCAN+rVV10's line-up": 1.3}, {"member": "W(110)", "note": "Its cell has 79 Å², with an electrode strained by up to 2%.", "HSE06's edges on r²SCAN+rVV10's line-up": 1.97}]}, {"quantity": "the electron barrier at the top electrode, with the polarisation pointing away from it, in eV", "methods_and_checks": ["Each is a shorted, periodic stack at 0 K, relaxed in r²SCAN+rVV10 in VASP from one domain, with interfaces that the learned potential PET-MAD proposed. The other methods are single points on that structure. The electrodes are strained onto the film, by amounts and in cells that can differ between members. An alloy is one ordered arrangement. A stack with an electrode of pure Fe, Co or Ni has collinear spin, and any other has no spin, even if it's magnetic. A barrier is the distance from the Fermi level to the film's band edge, extrapolated to its outermost cations along the straight line of the electrostatic potential at its middle's atoms, whose slope is the field. In a polar (001) fluorite that line is fitted with a tail from each face, which falls to 31% a plane, so its field is the one that the middle would have without the faces' distortions. These ideal interfaces miss our marks against measured ones, which are rough, oxidised and full of defects. Our 52 barriers with HSE06's edges are a mean of 0.6 eV (28%) off, counting three that we couldn't calculate as wholly wrong, and their changes between electrodes 0.47 eV (94%), with 71% of signs right. In GaN the Fermi level always came out too near the valence band, by up to 1.2 eV. In our own tests, HSE06 in the whole stack differed from its edges alone by a mean of 0.15 eV, and by up to 0.7 (25%). An electrode twice as thick moved two stacks' barriers by up to 0.07 eV (3%), and Quantum ESPRESSO matched VASP's PBEsol barriers to a mean of 0.01 eV (under 1%). Faces of nearly the same energy can have very different barriers, and the search can miss a lower one. Between HfO₂, Hf₀.₅Zr₀.₅O₂ and ZrO₂ on one electrode, beyond the usual shift between those films, 30% of the barriers differed by over 0.25 eV (14% of their mean), and the worst by 2.5 eV, which can reverse the change on switching. So such a difference may come from the face that was found, and not from the film or electrode."], "members": [{"member": "Mo(110)", "note": "Its cell has 79 Å², with an electrode strained by up to 3%. It has doubts on the k-mesh.", "r²SCAN+rVV10": 1.41, "PBEsol": 1.17, "LDA": 1.12, "RPBE": 1.23, "TASK": 1.71}, {"member": "Ti-ended TiN(111)", "note": "Its cell has 79 Å², with an electrode strained by up to 1%. The film is reconstructed at the face that the polarisation points towards, which can move a barrier by several tenths of an eV. It has doubts on spin.", "r²SCAN+rVV10": 0.88, "PBEsol": 0.74, "LDA": 0.72, "RPBE": 0.77, "TASK": 1.09}, {"member": "W(110)", "note": "Its cell has 79 Å², with an electrode strained by up to 2%.", "r²SCAN+rVV10": 1.55, "PBEsol": 1.3, "LDA": 1.24, "RPBE": 1.36, "TASK": 1.9}], "agreement": {"margin": 0.05, "all methods": {"on_each_member's_sign": {"agree": 3, "disagree": 0}, "on_each_pair's_order": {"agree": 3, "disagree": 0}}, "PBEsol against r²SCAN+rVV10": {"on_each_member's_sign": {"agree": 3, "disagree": 0}, "on_each_pair's_order": {"agree": 3, "disagree": 0}, "mean_difference": -0.21, "mean_absolute_difference_as_percent_of_the_mean_size": 16.4, "mean_absolute_difference_in_changes_between_members_as_percent_of_their_mean_size": 16.4}, "LDA against r²SCAN+rVV10": {"on_each_member's_sign": {"agree": 3, "disagree": 0}, "on_each_pair's_order": {"agree": 3, "disagree": 0}, "mean_difference": -0.253, "mean_absolute_difference_as_percent_of_the_mean_size": 19.8, "mean_absolute_difference_in_changes_between_members_as_percent_of_their_mean_size": 22.4}, "RPBE against r²SCAN+rVV10": {"on_each_member's_sign": {"agree": 3, "disagree": 0}, "on_each_pair's_order": {"agree": 3, "disagree": 0}, "mean_difference": -0.16, "mean_absolute_difference_as_percent_of_the_mean_size": 12.5, "mean_absolute_difference_in_changes_between_members_as_percent_of_their_mean_size": 11.9}, "TASK against r²SCAN+rVV10": {"on_each_member's_sign": {"agree": 3, "disagree": 0}, "on_each_pair's_order": {"agree": 3, "disagree": 0}, "mean_difference": 0.287, "mean_absolute_difference_as_percent_of_the_mean_size": 22.4, "mean_absolute_difference_in_changes_between_members_as_percent_of_their_mean_size": 20.9}}}, {"quantity": "the upward polarisation in the film's middle, as a share of the bulk's at the same strain, after relaxing from the upward state", "methods_and_checks": ["Each is a shorted, periodic stack at 0 K, relaxed in r²SCAN+rVV10 in VASP from one domain, with interfaces that the learned potential PET-MAD proposed. The other methods are single points on that structure. The electrodes are strained onto the film, by amounts and in cells that can differ between members. An alloy is one ordered arrangement. A stack with an electrode of pure Fe, Co or Ni has collinear spin, and any other has no spin, even if it's magnetic. The barriers' changes on switching also miss our mark. Eight are a mean of 0.7 eV (130%) from measured ones, which is worse than guessing no change. SrRuO₃'s screening length on BaTiO₃ is 2.1 and 3.4 times two measured ones. An electrode twice as thick moved two stacks' changes by 0.05 eV (14 and 10%). Faces of nearly the same energy can have very different barriers, and the search can miss a lower one. Between HfO₂, Hf₀.₅Zr₀.₅O₂ and ZrO₂ on one electrode, beyond the usual shift between those films, 30% of the barriers differed by over 0.25 eV (14% of their mean), and the worst by 2.5 eV, which can reverse the change on switching. So such a difference may come from the face that was found, and not from the film or electrode."], "members": [{"member": "Mo(110)", "note": "Its cell has 79 Å², with an electrode strained by up to 3%. It has doubts on the k-mesh.", "r²SCAN+rVV10": 1.0}, {"member": "Ti-ended TiN(111)", "note": "Its cell has 79 Å², with an electrode strained by up to 1%. The film is reconstructed at the face that the polarisation points towards, which can move a barrier by several tenths of an eV. It has doubts on spin.", "r²SCAN+rVV10": 0.97}, {"member": "W(110)", "note": "Its cell has 79 Å², with an electrode strained by up to 2%.", "r²SCAN+rVV10": 1.06}]}, {"quantity": "the downward polarisation in the film's middle, as a share of the bulk's at the same strain, after relaxing from the downward state", "methods_and_checks": ["Each is a shorted, periodic stack at 0 K, relaxed in r²SCAN+rVV10 in VASP from one domain, with interfaces that the learned potential PET-MAD proposed. The other methods are single points on that structure. The electrodes are strained onto the film, by amounts and in cells that can differ between members. An alloy is one ordered arrangement. A stack with an electrode of pure Fe, Co or Ni has collinear spin, and any other has no spin, even if it's magnetic. The barriers' changes on switching also miss our mark. Eight are a mean of 0.7 eV (130%) from measured ones, which is worse than guessing no change. SrRuO₃'s screening length on BaTiO₃ is 2.1 and 3.4 times two measured ones. An electrode twice as thick moved two stacks' changes by 0.05 eV (14 and 10%). Faces of nearly the same energy can have very different barriers, and the search can miss a lower one. Between HfO₂, Hf₀.₅Zr₀.₅O₂ and ZrO₂ on one electrode, beyond the usual shift between those films, 30% of the barriers differed by over 0.25 eV (14% of their mean), and the worst by 2.5 eV, which can reverse the change on switching. So such a difference may come from the face that was found, and not from the film or electrode."], "members": [{"member": "Mo(110)", "note": "Its cell has 79 Å², with an electrode strained by up to 3%. It has doubts on the k-mesh.", "r²SCAN+rVV10": 1.02}, {"member": "Ti-ended TiN(111)", "note": "Its cell has 79 Å², with an electrode strained by up to 1%. The film is reconstructed at the face that the polarisation points towards, which can move a barrier by several tenths of an eV. It has doubts on spin.", "r²SCAN+rVV10": 0.92}, {"member": "W(110)", "note": "Its cell has 79 Å², with an electrode strained by up to 2%.", "r²SCAN+rVV10": 1.08}]}, {"quantity": "the top electrode's electron barrier with the polarisation pointing away from it, less that with it pointing towards it, in eV", "methods_and_checks": ["Each is a shorted, periodic stack at 0 K, relaxed in r²SCAN+rVV10 in VASP from one domain, with interfaces that the learned potential PET-MAD proposed. The other methods are single points on that structure. The electrodes are strained onto the film, by amounts and in cells that can differ between members. An alloy is one ordered arrangement. A stack with an electrode of pure Fe, Co or Ni has collinear spin, and any other has no spin, even if it's magnetic. A barrier is the distance from the Fermi level to the film's band edge, extrapolated to its outermost cations along the straight line of the electrostatic potential at its middle's atoms, whose slope is the field. In a polar (001) fluorite that line is fitted with a tail from each face, which falls to 31% a plane, so its field is the one that the middle would have without the faces' distortions. A cubic electrode on a perovskite starts from one registry in both polarities, and otherwise each polarity has its own lowest interfaces. A change in their bonding can outweigh the imperfect screening, and reverse the sign. The barriers' changes on switching also miss our mark. Eight are a mean of 0.7 eV (130%) from measured ones, which is worse than guessing no change. SrRuO₃'s screening length on BaTiO₃ is 2.1 and 3.4 times two measured ones. An electrode twice as thick moved two stacks' changes by 0.05 eV (14 and 10%). Faces of nearly the same energy can have very different barriers, and the search can miss a lower one. Between HfO₂, Hf₀.₅Zr₀.₅O₂ and ZrO₂ on one electrode, beyond the usual shift between those films, 30% of the barriers differed by over 0.25 eV (14% of their mean), and the worst by 2.5 eV, which can reverse the change on switching. So such a difference may come from the face that was found, and not from the film or electrode."], "members": [{"member": "Mo(110)", "note": "Its cell has 79 Å², with an electrode strained by up to 3%. It has doubts on the k-mesh.", "r²SCAN+rVV10": -0.22, "PBEsol": -0.22, "LDA": -0.22, "RPBE": -0.23, "TASK": -0.23}, {"member": "Ti-ended TiN(111)", "note": "Its cell has 79 Å², with an electrode strained by up to 1%. The film is reconstructed at the face that the polarisation points towards, which can move a barrier by several tenths of an eV. It has doubts on spin.", "r²SCAN+rVV10": 0.15, "PBEsol": 0.12, "LDA": 0.12, "RPBE": 0.12, "TASK": 0.19}, {"member": "W(110)", "note": "Its cell has 79 Å², with an electrode strained by up to 2%.", "r²SCAN+rVV10": -0.44, "PBEsol": -0.42, "LDA": -0.42, "RPBE": -0.43, "TASK": -0.45}], "agreement": {"margin": 0.05, "all methods": {"on_each_member's_sign": {"agree": 3, "disagree": 0}, "on_each_pair's_order": {"agree": 3, "disagree": 0}}, "PBEsol against r²SCAN+rVV10": {"on_each_member's_sign": {"agree": 3, "disagree": 0}, "on_each_pair's_order": {"agree": 3, "disagree": 0}, "mean_difference": -0.00333, "mean_absolute_difference_as_percent_of_the_mean_size": 6.2, "mean_absolute_difference_in_changes_between_members_as_percent_of_their_mean_size": 8.5}, "LDA against r²SCAN+rVV10": {"on_each_member's_sign": {"agree": 3, "disagree": 0}, "on_each_pair's_order": {"agree": 3, "disagree": 0}, "mean_difference": -0.00333, "mean_absolute_difference_as_percent_of_the_mean_size": 6.2, "mean_absolute_difference_in_changes_between_members_as_percent_of_their_mean_size": 8.5}, "RPBE against r²SCAN+rVV10": {"on_each_member's_sign": {"agree": 3, "disagree": 0}, "on_each_pair's_order": {"agree": 3, "disagree": 0}, "mean_difference": -0.01, "mean_absolute_difference_as_percent_of_the_mean_size": 6.2, "mean_absolute_difference_in_changes_between_members_as_percent_of_their_mean_size": 6.8}, "TASK against r²SCAN+rVV10": {"on_each_member's_sign": {"agree": 3, "disagree": 0}, "on_each_pair's_order": {"agree": 3, "disagree": 0}, "mean_difference": 0.00667, "mean_absolute_difference_as_percent_of_the_mean_size": 7.4, "mean_absolute_difference_in_changes_between_members_as_percent_of_their_mean_size": 8.5}}}, {"quantity": "the top electrode's effective screening length, in Å", "methods_and_checks": ["Each is a shorted, periodic stack at 0 K, relaxed in r²SCAN+rVV10 in VASP from one domain, with interfaces that the learned potential PET-MAD proposed. The other methods are single points on that structure. The electrodes are strained onto the film, by amounts and in cells that can differ between members. An alloy is one ordered arrangement. A stack with an electrode of pure Fe, Co or Ni has collinear spin, and any other has no spin, even if it's magnetic. A barrier is the distance from the Fermi level to the film's band edge, extrapolated to its outermost cations along the straight line of the electrostatic potential at its middle's atoms, whose slope is the field. In a polar (001) fluorite that line is fitted with a tail from each face, which falls to 31% a plane, so its field is the one that the middle would have without the faces' distortions. The effective screening length is ε₀ times the barrier's change on switching, over the displacement field's. A cubic electrode on a perovskite starts from one registry in both polarities, and otherwise each polarity has its own lowest interfaces. A change in their bonding can outweigh the imperfect screening, and reverse the sign. The barriers' changes on switching also miss our mark. Eight are a mean of 0.7 eV (130%) from measured ones, which is worse than guessing no change. SrRuO₃'s screening length on BaTiO₃ is 2.1 and 3.4 times two measured ones. An electrode twice as thick moved two stacks' changes by 0.05 eV (14 and 10%). Faces of nearly the same energy can have very different barriers, and the search can miss a lower one. Between HfO₂, Hf₀.₅Zr₀.₅O₂ and ZrO₂ on one electrode, beyond the usual shift between those films, 30% of the barriers differed by over 0.25 eV (14% of their mean), and the worst by 2.5 eV, which can reverse the change on switching. So such a difference may come from the face that was found, and not from the film or electrode."], "members": [{"member": "Mo(110)", "note": "Its cell has 79 Å², with an electrode strained by up to 3%. It has doubts on the k-mesh.", "r²SCAN+rVV10": -0.018}, {"member": "Ti-ended TiN(111)", "note": "Its cell has 79 Å², with an electrode strained by up to 1%. The film is reconstructed at the face that the polarisation points towards, which can move a barrier by several tenths of an eV. It has doubts on spin.", "r²SCAN+rVV10": 0.013}, {"member": "W(110)", "note": "Its cell has 79 Å², with an electrode strained by up to 2%.", "r²SCAN+rVV10": -0.033}]}, {"quantity": "the built-in voltage, as the top's electron barrier less the bottom's at no displacement field, in V", "methods_and_checks": ["Each is a shorted, periodic stack at 0 K, relaxed in r²SCAN+rVV10 in VASP from one domain, with interfaces that the learned potential PET-MAD proposed. The other methods are single points on that structure. The electrodes are strained onto the film, by amounts and in cells that can differ between members. An alloy is one ordered arrangement. A stack with an electrode of pure Fe, Co or Ni has collinear spin, and any other has no spin, even if it's magnetic. A barrier is the distance from the Fermi level to the film's band edge, extrapolated to its outermost cations along the straight line of the electrostatic potential at its middle's atoms, whose slope is the field. In a polar (001) fluorite that line is fitted with a tail from each face, which falls to 31% a plane, so its field is the one that the middle would have without the faces' distortions. The four built-in voltages that we checked against measurements were a mean of 1.3 V (about 190%) off, and two had the wrong sign. Faces of nearly the same energy can have very different barriers, and the search can miss a lower one. Between HfO₂, Hf₀.₅Zr₀.₅O₂ and ZrO₂ on one electrode, beyond the usual shift between those films, 30% of the barriers differed by over 0.25 eV (14% of their mean), and the worst by 2.5 eV, which can reverse the change on switching. So such a difference may come from the face that was found, and not from the film or electrode."], "members": [{"member": "Mo(110)", "note": "Its cell has 79 Å², with an electrode strained by up to 3%. It has doubts on the k-mesh.", "r²SCAN+rVV10": -0.08, "PBEsol": -0.08, "LDA": -0.07, "RPBE": -0.08, "TASK": -0.09}, {"member": "Ti-ended TiN(111)", "note": "Its cell has 79 Å², with an electrode strained by up to 1%. The film is reconstructed at the face that the polarisation points towards, which can move a barrier by several tenths of an eV. It has doubts on spin.", "r²SCAN+rVV10": 0.14, "PBEsol": 0.13, "LDA": 0.13, "RPBE": 0.13, "TASK": 0.16}, {"member": "W(110)", "note": "Its cell has 79 Å², with an electrode strained by up to 2%.", "r²SCAN+rVV10": -0.01, "PBEsol": -0.01, "LDA": 0.0, "RPBE": -0.01, "TASK": 0.0}], "agreement": {"margin": 0.05, "all methods": {"on_each_member's_sign": {"agree": 2, "disagree": 0, "too_close_to_tell": 1}, "on_each_pair's_order": {"agree": 3, "disagree": 0}}, "PBEsol against r²SCAN+rVV10": {"on_each_member's_sign": {"agree": 2, "disagree": 0, "too_close_to_tell": 1}, "on_each_pair's_order": {"agree": 3, "disagree": 0}, "mean_difference": -0.00333, "mean_absolute_difference_as_percent_of_the_mean_size": 4.3, "mean_absolute_difference_in_changes_between_members_as_percent_of_their_mean_size": 4.5}, "LDA against r²SCAN+rVV10": {"on_each_member's_sign": {"agree": 2, "disagree": 0, "too_close_to_tell": 1}, "on_each_pair's_order": {"agree": 3, "disagree": 0}, "mean_difference": 0.00333, "mean_absolute_difference_as_percent_of_the_mean_size": 13.0, "mean_absolute_difference_in_changes_between_members_as_percent_of_their_mean_size": 9.1}, "RPBE against r²SCAN+rVV10": {"on_each_member's_sign": {"agree": 2, "disagree": 0, "too_close_to_tell": 1}, "on_each_pair's_order": {"agree": 3, "disagree": 0}, "mean_difference": -0.00333, "mean_absolute_difference_as_percent_of_the_mean_size": 4.3, "mean_absolute_difference_in_changes_between_members_as_percent_of_their_mean_size": 4.5}, "TASK against r²SCAN+rVV10": {"on_each_member's_sign": {"agree": 2, "disagree": 0, "too_close_to_tell": 1}, "on_each_pair's_order": {"agree": 3, "disagree": 0}, "mean_difference": 0.00667, "mean_absolute_difference_as_percent_of_the_mean_size": 17.4, "mean_absolute_difference_in_changes_between_members_as_percent_of_their_mean_size": 13.6}}}, {"quantity": "the energy polarised upwards less downwards, in J/m²", "methods_and_checks": ["Each is a shorted, periodic stack at 0 K, relaxed in r²SCAN+rVV10 in VASP from one domain, with interfaces that the learned potential PET-MAD proposed. The other methods are single points on that structure. The electrodes are strained onto the film, by amounts and in cells that can differ between members. An alloy is one ordered arrangement. A stack with an electrode of pure Fe, Co or Ni has collinear spin, and any other has no spin, even if it's magnetic. These energies have no measured values to be checked against. Faces of nearly the same energy can have very different barriers, and the search can miss a lower one. Between HfO₂, Hf₀.₅Zr₀.₅O₂ and ZrO₂ on one electrode, beyond the usual shift between those films, 30% of the barriers differed by over 0.25 eV (14% of their mean), and the worst by 2.5 eV, which can reverse the change on switching. So such a difference may come from the face that was found, and not from the film or electrode."], "members": [{"member": "Mo(110)", "note": "Its cell has 79 Å², with an electrode strained by up to 3%. It has doubts on the k-mesh.", "r²SCAN+rVV10": -0.07, "PBEsol": -0.06, "LDA": -0.07, "RPBE": -0.05}, {"member": "Ti-ended TiN(111)", "note": "Its cell has 79 Å², with an electrode strained by up to 1%. The film is reconstructed at the face that the polarisation points towards, which can move a barrier by several tenths of an eV. It has doubts on spin.", "r²SCAN+rVV10": 0.0, "PBEsol": 0.0, "LDA": 0.04, "RPBE": -0.07}, {"member": "W(110)", "note": "Its cell has 79 Å², with an electrode strained by up to 2%.", "r²SCAN+rVV10": -0.05, "PBEsol": -0.07, "LDA": -0.08, "RPBE": -0.03}], "agreement": {"margin": 0.03, "all methods": {"on_each_member's_sign": {"agree": 1, "disagree": 1, "too_close_to_tell": 1}, "on_each_pair's_order": {"agree": 0, "disagree": 1, "too_close_to_tell": 2}}, "PBEsol against r²SCAN+rVV10": {"on_each_member's_sign": {"agree": 2, "disagree": 0, "too_close_to_tell": 1}, "on_each_pair's_order": {"agree": 2, "disagree": 0, "too_close_to_tell": 1}, "mean_difference": -0.00333, "mean_absolute_difference_as_percent_of_the_mean_size": 25.0, "mean_absolute_difference_in_changes_between_members_as_percent_of_their_mean_size": 42.9}, "LDA against r²SCAN+rVV10": {"on_each_member's_sign": {"agree": 2, "disagree": 0, "too_close_to_tell": 1}, "on_each_pair's_order": {"agree": 2, "disagree": 0, "too_close_to_tell": 1}, "mean_difference": 0.00333, "mean_absolute_difference_as_percent_of_the_mean_size": 58.3, "mean_absolute_difference_in_changes_between_members_as_percent_of_their_mean_size": 100.0}, "RPBE against r²SCAN+rVV10": {"on_each_member's_sign": {"agree": 1, "disagree": 0, "too_close_to_tell": 2}, "on_each_pair's_order": {"agree": 0, "disagree": 1, "too_close_to_tell": 2}, "mean_difference": -0.01, "mean_absolute_difference_as_percent_of_the_mean_size": 91.7, "mean_absolute_difference_in_changes_between_members_as_percent_of_their_mean_size": 128.6}}}, {"quantity": "the energy of the change, with the film polarised upwards, in eV for each atom or OH added, removed or replaced, against the gases' molecules", "methods_and_checks": ["Each is a shorted, periodic stack at 0 K, relaxed in r²SCAN+rVV10 in VASP from one domain, with interfaces that the learned potential PET-MAD proposed. The other methods are single points on that structure. The electrodes are strained onto the film, by amounts and in cells that can differ between members. An alloy is one ordered arrangement. A stack with an electrode of pure Fe, Co or Ni has collinear spin, and any other has no spin, even if it's magnetic. These energies have no measured values to be checked against. Faces of nearly the same energy can have very different barriers, and the search can miss a lower one. Between HfO₂, Hf₀.₅Zr₀.₅O₂ and ZrO₂ on one electrode, beyond the usual shift between those films, 30% of the barriers differed by over 0.25 eV (14% of their mean), and the worst by 2.5 eV, which can reverse the change on switching. So such a difference may come from the face that was found, and not from the film or electrode."], "members": [{"member": "Mo(110)", "note": "Its cell has 79 Å², with an electrode strained by up to 3%. It has doubts on the k-mesh.", "r²SCAN+rVV10": -4.57, "PBEsol": -4.22, "LDA": -4.72, "RPBE": -3.65}, {"member": "Ti-ended TiN(111)", "note": "Its cell has 79 Å², with an electrode strained by up to 1%. The film is reconstructed at the face that the polarisation points towards, which can move a barrier by several tenths of an eV. It has doubts on spin.", "r²SCAN+rVV10": -5.56, "PBEsol": -5.16, "LDA": -5.5, "RPBE": -4.98}, {"member": "W(110)", "note": "Its cell has 79 Å², with an electrode strained by up to 2%.", "r²SCAN+rVV10": -4.41, "PBEsol": -4.16, "LDA": -4.62, "RPBE": -3.65}], "agreement": {"margin": 0.05, "all methods": {"on_each_member's_sign": {"agree": 3, "disagree": 0}, "on_each_pair's_order": {"agree": 2, "disagree": 0, "too_close_to_tell": 1}}, "PBEsol against r²SCAN+rVV10": {"on_each_member's_sign": {"agree": 3, "disagree": 0}, "on_each_pair's_order": {"agree": 3, "disagree": 0}, "mean_difference": 0.333, "mean_absolute_difference_as_percent_of_the_mean_size": 6.9, "mean_absolute_difference_in_changes_between_members_as_percent_of_their_mean_size": 13.0}, "LDA against r²SCAN+rVV10": {"on_each_member's_sign": {"agree": 3, "disagree": 0}, "on_each_pair's_order": {"agree": 3, "disagree": 0}, "mean_difference": -0.1, "mean_absolute_difference_as_percent_of_the_mean_size": 2.9, "mean_absolute_difference_in_changes_between_members_as_percent_of_their_mean_size": 23.5}, "RPBE against r²SCAN+rVV10": {"on_each_member's_sign": {"agree": 3, "disagree": 0}, "on_each_pair's_order": {"agree": 2, "disagree": 0, "too_close_to_tell": 1}, "mean_difference": 0.753, "mean_absolute_difference_as_percent_of_the_mean_size": 15.5, "mean_absolute_difference_in_changes_between_members_as_percent_of_their_mean_size": 29.6}}}, {"quantity": "the energy of the change, with the film polarised downwards, in eV for each atom or OH added, removed or replaced, against the gases' molecules", "methods_and_checks": ["Each is a shorted, periodic stack at 0 K, relaxed in r²SCAN+rVV10 in VASP from one domain, with interfaces that the learned potential PET-MAD proposed. The other methods are single points on that structure. The electrodes are strained onto the film, by amounts and in cells that can differ between members. An alloy is one ordered arrangement. A stack with an electrode of pure Fe, Co or Ni has collinear spin, and any other has no spin, even if it's magnetic. These energies have no measured values to be checked against. Faces of nearly the same energy can have very different barriers, and the search can miss a lower one. Between HfO₂, Hf₀.₅Zr₀.₅O₂ and ZrO₂ on one electrode, beyond the usual shift between those films, 30% of the barriers differed by over 0.25 eV (14% of their mean), and the worst by 2.5 eV, which can reverse the change on switching. So such a difference may come from the face that was found, and not from the film or electrode."], "members": [{"member": "Mo(110)", "note": "Its cell has 79 Å², with an electrode strained by up to 3%. It has doubts on the k-mesh.", "r²SCAN+rVV10": -4.23, "PBEsol": -3.92, "LDA": -4.38, "RPBE": -3.41}, {"member": "Ti-ended TiN(111)", "note": "Its cell has 79 Å², with an electrode strained by up to 1%. The film is reconstructed at the face that the polarisation points towards, which can move a barrier by several tenths of an eV. It has doubts on spin.", "r²SCAN+rVV10": -5.57, "PBEsol": -5.16, "LDA": -5.67, "RPBE": -4.63}, {"member": "W(110)", "note": "Its cell has 79 Å², with an electrode strained by up to 2%.", "r²SCAN+rVV10": -4.16, "PBEsol": -3.82, "LDA": -4.24, "RPBE": -3.48}], "agreement": {"margin": 0.05, "all methods": {"on_each_member's_sign": {"agree": 3, "disagree": 0}, "on_each_pair's_order": {"agree": 2, "disagree": 1}}, "PBEsol against r²SCAN+rVV10": {"on_each_member's_sign": {"agree": 3, "disagree": 0}, "on_each_pair's_order": {"agree": 3, "disagree": 0}, "mean_difference": 0.353, "mean_absolute_difference_as_percent_of_the_mean_size": 7.6, "mean_absolute_difference_in_changes_between_members_as_percent_of_their_mean_size": 7.1}, "LDA against r²SCAN+rVV10": {"on_each_member's_sign": {"agree": 3, "disagree": 0}, "on_each_pair's_order": {"agree": 3, "disagree": 0}, "mean_difference": -0.11, "mean_absolute_difference_as_percent_of_the_mean_size": 2.4, "mean_absolute_difference_in_changes_between_members_as_percent_of_their_mean_size": 5.0}, "RPBE against r²SCAN+rVV10": {"on_each_member's_sign": {"agree": 3, "disagree": 0}, "on_each_pair's_order": {"agree": 2, "disagree": 1}, "mean_difference": 0.813, "mean_absolute_difference_as_percent_of_the_mean_size": 17.5, "mean_absolute_difference_in_changes_between_members_as_percent_of_their_mean_size": 18.4}}}]}